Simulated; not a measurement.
{"formula": "CaNi8In3", "space_group": "R3m", "property": "magnetic ground state among collinear orders", "method": {"name": "r²SCAN", "program": "dft", "known_error": "On metals of V to Ni other than oxides and halides in our tests, it told rightly whether a magnet has a net moment or is an antiferromagnet in 82 of 96, made strong magnets' net moments 14% too large on average, and gave moments to 13 of 22 that have no magnetic order. Its competing phases and elements may have used any of our builds. Put on one zero, their energies agreed within 0.13 meV per atom in nine of ten, but about one magnetic run in fifty ended in another state."}, "notes": ["The moments are spins alone, and a site's is that within a sphere whose radius is about 0.4 of its atom's shortest bond.", "A label such as Ni1 counts that element's sites, in the structure's order.", "Plain r²SCAN's moments in the antiferromagnetic metals that we tested were about right where the measured ones are large, but 1 to 2 μB too high where those are about 2 μB or less. Plain r²SCAN also gives moments, small or large, to many metals that have no magnetic order."], "caution": "Some of these results are doubtful; see the notes after them.", "values": {"magnetic_order": "antiferromagnetic", "kind_of_order_is_decided_in_this_method": false, "net_moment_μB_per_formula_unit": 0.0, "site_moments_μB": {"Ni1": [0.31, -0.31], "Ni2": [0.23, -0.23], "Ni3": [0.05, -0.05], "Ni4": [0.3, -0.3]}, "list_of_orders": [{"order": "parallel spins", "energy_meV_per_magnetic_atom": 0}, {"order": "the ground state's order (spins opposed in all of the Ni1–Ni2 pairs at 4.90 Å and none at 4.92 Å)", "energy_meV_per_magnetic_atom": 0.2}, {"order": "no moments", "energy_meV_per_magnetic_atom": 5.9}]}, "structure": {"cell": {"a": 4.894, "c": 24.122}, "sites": [["Ca", "3a", 0, 0, 0], ["Ni", "3a", 0, 0, 0.1872], ["Ni", "3a", 0, 0, 0.6877], ["Ni", "9b", 0.1645, 0.8355, 0.7724], ["Ni", "9b", 0.1677, 0.8323, 0.2685], ["In", "3a", 0, 0, 0.3756], ["In", "3a", 0, 0, 0.4995], ["In", "3a", 0, 0, 0.8751]], "relaxed_in": "r²SCAN", "starting_structure": "a calculated one from the Alexandria database"}, "ground_state": {"method": "r²SCAN", "program": "dft", "energy_above_hull_meV_per_atom": 97}, "notes_on_the_results": {"notes": ["By their coarse meshes of k-points, the list's energies can be several meV off.", "The magnetic order is undecided, since the lowest states are too close to rank with confidence. One of them has a net moment of 1.8 μB per formula unit, and the values are for another. Spins are parallel out to 4.28 Å, and opposed in all of the Ni1–Ni2 pairs at 4.90 Å and in none at 4.92 Å. The spins form (001) layers 2.0 to 4.0 Å apart, three up and three down. DFT often gives a metal weak moments that the real one lacks, so this one's may not be real.", "This is the lowest state found from 50 collinear starts. The list's distances and energies, per magnetic atom, are from rougher runs with fewer k-points, on the structure relaxed from parallel spins. With the full k-points, and relaxed only where that promised a gain, this state lies 0.7 meV per magnetic atom below parallel spins. Relaxing this order promised next to no gain, so its structure is the one to which the parallel start relaxed. The atoms that count as magnetic here are 5/8 of the Ni."]}}